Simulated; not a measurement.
{"formula": "Sr3ReH7", "space_group": "P6_3/mmc", "property": "spin–orbit splittings at the band edges", "method": {"name": "r²SCAN with spin–orbit coupling", "program": "dft", "known_error": "In our tests on 11 semiconductors with no atom heavier than tellurium, r²SCAN's split-off energies were typically 5% under the measured ones (in Carrier and Wei, arXiv:cond-mat/0403409), while its gaps are usually too narrow, and its spin splittings have had only one test against measurement (Sakano et al., arXiv:1205.3005)."}, "notes": ["The bands, and so the gap, were made self-consistent with spin–orbit coupling, with no atom moved.", "The crystal has an inversion, which with time reversal keeps every level twofold, so no band's spins are split.", "The remaining notes are on the crystal's structure and ground state.", "With spin–orbit coupling a gap in r²SCAN is usually too narrow, so it needn't be nearer the real one than the gap without."], "structure": {"cell": {"a": 5.494, "c": 12.96}, "sites": [["Sr", "2b", 0, 0, 0.25], ["Sr", "4f", "1/3", "2/3", 0.0624], ["Re", "2a", 0, 0, 0], ["H", "2c", "1/3", "2/3", 0.25], ["H", "12k", 0.1511, 0.3022, 0.5834]], "relaxed_in": "r²SCAN", "starting_structure": "a guess, made by putting other elements into another crystal's structure, and relaxing or resizing it with learned potentials"}, "values": {"r²SCAN_gap_without_the_coupling_eV": 1.03, "r²SCAN_gap_with_the_coupling_eV": 0.84, "valence_top_at": "Γ", "conduction_bottom_at": "M", "valence_spin_splitting_meV": 0, "valence_spin_splitting_coefficient_α_eV_Å": 0, "conduction_spin_splitting_meV": 0, "conduction_spin_splitting_coefficient_α_eV_Å": 0}, "ground_state": {"method": "r²SCAN", "program": "dft", "energy_above_hull_meV_per_atom": 44, "magnetic_order": "none"}, "notes_on_the_results": {"notes": ["Without the coupling, neither edge is a threefold level that lies clear of the other bands, so no split-off energy is given.", "The remaining notes are on the crystal's structure and ground state.", "At its size, the gap in r²SCAN is typically 20 to 40% too narrow, by our tests, and can be under half the real one."]}, "run_times": {"this_property": ["r²SCAN+SOC single point with band energies (22 atoms, 50 k-points, with a search for the band edges over many further k-points): 12 s on 16 vCPUs (Intel Xeon)."]}}